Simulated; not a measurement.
{"series": "Guests as interstitials at the coincidence interface of B20 CoSi(001) with O-terminated α-quartz SiO2(0001)", "what_changes": "the guest", "about": "These values are gathered from the members' own records, and the series may have further members that aren't given here. A pair of members is compared in the methods that have both. The methods disagree on it if two put it in opposite orders, each by more than any stated margin, and it's otherwise too close to tell if one is within that margin. Signs are counted likewise. A percentage is null where the mean size is within the margin. Agreement between methods doesn't show that they're right.", "quantities": [{"quantity": "segregation energy, in eV: the guest's lowest form at the interface less its lowest in the bulk, so negative where it's bound", "methods_and_checks": [{"for": ["H as an interstitial", "C as an interstitial", "N as an interstitial", "O as an interstitial", "F as an interstitial"], "about": "r²SCAN relaxations, from a learned potential's search, with the other methods as single points on those structures, scaled to their own lattices. They're at 0 K, with one guest in a small periodic cell. A guest is kept to its named sort of site, in the bulk too, though it may prefer another. In our tests on 6 cases at interfaces, twice the area moved the lowest segregation energy by 0.04 eV on average (8% of the mean size, and at most 0.11 eV), and the change in the work of separation by 0.07 eV on average (8% of the mean size, and at most 0.18 eV). Harder searches on other potentials found a form over 0.05 eV lower, in the bulk or at the interface, in none of 20 random cases, and on the faces in 4 of 20. None of those tests had a compound wire or SiO2. An added guest in a conducting compound has many forms. Too few measurements could be compared to pass or fail our segregation energies at interfaces. Against the only one, a loosely measured enthalpy at Al's interface with Al₂O₃, r²SCAN bound the guest too weakly, by 57% of the measured size."}, {"for": ["B as an interstitial"], "about": "r²SCAN relaxations, from a learned potential's search, with the other methods as single points on those structures, scaled to their own lattices. They're at 0 K, with one guest in a small periodic cell. A guest is kept to its named sort of site, in the bulk too, though it may prefer another. In our tests on 6 cases at interfaces, twice the area moved the lowest segregation energy by 0.04 eV on average (8% of the mean size, and at most 0.11 eV), and the change in the work of separation by 0.07 eV on average (8% of the mean size, and at most 0.18 eV). Harder searches on other potentials found a form over 0.05 eV lower, in the bulk or at the interface, in none of 20 random cases, and on the faces in 4 of 20. None of those tests had a compound wire or SiO2. An added guest in a conducting compound has many forms. The perfect crystal's energy, from which a segregation energy counts, is corrected to a cell of 432 sites, by r²SCAN's change there, in every method. Too few measurements could be compared to pass or fail our segregation energies at interfaces. Against the only one, a loosely measured enthalpy at Al's interface with Al₂O₃, r²SCAN bound the guest too weakly, by 57% of the measured size."}], "members": [{"member": "H as an interstitial", "note": "r²SCAN gives CoSi moments here that are probably that functional's error, and which have moved its values at such interfaces by up to about 30%. So the other methods are the better guide. In r²SCAN, at the interface, the cell without the guest is magnetic, which may be an artefact. In PBEsol and RPBE, at the interface, there's no value. Another form or spin state lies over 0.05 eV below r²SCAN's lowest there, in those methods.", "r²SCAN": -1.26}, {"member": "B as an interstitial", "note": "r²SCAN gives CoSi moments here that are probably that functional's error, and which have moved its values at such interfaces by up to about 30%. So the other methods are the better guide. In r²SCAN, PBEsol and RPBE, at the interface, the cell without the guest is magnetic, which may be an artefact.", "r²SCAN": -3.1, "PBEsol": -3.71, "RPBE": -3.13}, {"member": "C as an interstitial", "note": "r²SCAN gives CoSi moments here that are probably that functional's error, and which have moved its values at such interfaces by up to about 30%. So the other methods are the better guide. In r²SCAN, at the interface, the final single point has forces of up to 0.29 eV/Å, so the form may lie somewhat lower. In r²SCAN, at the interface, the cell without the guest is magnetic, which may be an artefact. In PBEsol and RPBE, at the interface, there's no value. Another form or spin state lies over 0.05 eV below r²SCAN's lowest there, in those methods.", "r²SCAN": -4.07}, {"member": "N as an interstitial", "note": "r²SCAN gives CoSi moments here that are probably that functional's error, and which have moved its values at such interfaces by up to about 30%. So the other methods are the better guide. A form that counts at the interface moves three or more of the host's atoms by over 0.6 Å in this narrow cell, so its energy may depend on the coverage. In r²SCAN, at the interface, the cell without the guest is magnetic, which may be an artefact. In PBEsol and RPBE, at the interface, there's no value. Another form or spin state lies over 0.05 eV below r²SCAN's lowest there, in those methods.", "r²SCAN": -3.94}, {"member": "O as an interstitial", "note": "r²SCAN gives CoSi moments here that are probably that functional's error, and which have moved its values at such interfaces by up to about 30%. So the other methods are the better guide. In r²SCAN, in the perfect crystal, the final single point has forces of up to 0.46 eV/Å, so the form may lie somewhat lower. In r²SCAN and PBEsol, at the interface, the cell without the guest is magnetic, which may be an artefact. In RPBE, at the interface, there's no value. Another form or spin state lies over 0.05 eV below r²SCAN's lowest there, in that method.", "r²SCAN": -4.63, "PBEsol": -4.25}, {"member": "F as an interstitial", "note": "r²SCAN gives CoSi moments here that are probably that functional's error, and which have moved its values at such interfaces by up to about 30%. So the other methods are the better guide. In r²SCAN, in the perfect crystal, the final single point has forces of up to 0.46 eV/Å, so the form may lie somewhat lower. In r²SCAN, PBEsol and RPBE, at the interface, the cell without the guest is magnetic, which may be an artefact.", "r²SCAN": -6.18, "PBEsol": -6.04, "RPBE": -5.72}], "agreement": {"margin": 0.05, "all methods": {"on_each_member's_sign": {"agree": 3, "disagree": 0}, "on_each_pair's_order": {"agree": 3, "disagree": 0}}, "PBEsol against r²SCAN": {"on_each_member's_sign": {"agree": 3, "disagree": 0}, "on_each_pair's_order": {"agree": 3, "disagree": 0}, "mean_difference": -0.03, "mean_absolute_difference_as_percent_of_the_mean_size": 8.1, "mean_absolute_difference_in_changes_between_members_as_percent_of_their_mean_size": 32.1}, "RPBE against r²SCAN": {"on_each_member's_sign": {"agree": 2, "disagree": 0}, "on_each_pair's_order": {"agree": 1, "disagree": 0}, "mean_difference": 0.215, "mean_absolute_difference_as_percent_of_the_mean_size": 5.3, "mean_absolute_difference_in_changes_between_members_as_percent_of_their_mean_size": 15.9}}}, {"quantity": "change in the ideal work of separation, in eV for each guest, when the interface is parted into two free faces, with the guest on the face of the wire", "methods_and_checks": ["r²SCAN relaxations, from a learned potential's search, with the other methods as single points on those structures, scaled to their own lattices. They're at 0 K, with one guest in a small periodic cell. A guest is kept to its named sort of site, in the bulk too, though it may prefer another. In our tests on 6 cases at interfaces, twice the area moved the lowest segregation energy by 0.04 eV on average (8% of the mean size, and at most 0.11 eV), and the change in the work of separation by 0.07 eV on average (8% of the mean size, and at most 0.18 eV). Harder searches on other potentials found a form over 0.05 eV lower, in the bulk or at the interface, in none of 20 random cases, and on the faces in 4 of 20. None of those tests had a compound wire or SiO2. An added guest in a conducting compound has many forms. This sort missed its lab check, of the sign of a guest's effect on adhesion. With the guest in the lowest form that counted on either face, r²SCAN (in some cases r²SCAN+rVV10) had the right sign in 12 of 13 cases where it lowers a measured adhesion, and in 6 of 11 where it raises one (3 of 11 before we found values on oxides' faces unsound, and stopped counting them). With the guest kept on the wire's face those were 9 of 13 and 9 of 11. Most of the measurements are loose, and a bare face can be far more reactive than a real one."], "members": [{"member": "H as an interstitial", "note": "r²SCAN gives CoSi moments here that are probably that functional's error, and which have moved its values at such interfaces by up to about 30%. So the other methods are the better guide. In r²SCAN, at the interface, the cell without the guest is magnetic, which may be an artefact. In PBEsol and RPBE, at the interface, there's no value. Another form or spin state lies over 0.05 eV below r²SCAN's lowest there, in those methods. In r²SCAN, PBEsol and RPBE, on the faces, the cell without the guest is magnetic, and the guest can change its moments. The clean CoSi parts more easily within itself, so this isn't where the joint would break, and its own atoms may also gain by staying on the other face. So its faces are metastable, and the value of a guest that disturbs them is unsure by up to about 1.7 eV. The bare oxygen-rich face is far more reactive than a real one, and the lowest way of pairing its oxygens wasn't searched for.", "r²SCAN": -0.37}, {"member": "B as an interstitial", "note": "r²SCAN gives CoSi moments here that are probably that functional's error, and which have moved its values at such interfaces by up to about 30%. So the other methods are the better guide. In r²SCAN, PBEsol and RPBE, at the interface, the cell without the guest is magnetic, which may be an artefact. In r²SCAN, PBEsol and RPBE, on the faces, the cell without the guest is magnetic, and the guest can change its moments. The clean CoSi parts more easily within itself, so this isn't where the joint would break, and its own atoms may also gain by staying on the other face. So its faces are metastable, and the value of a guest that disturbs them is unsure by up to about 1.7 eV. The bare oxygen-rich face is far more reactive than a real one, and the lowest way of pairing its oxygens wasn't searched for.", "r²SCAN": -0.12, "PBEsol": 0.42, "RPBE": 0.13}, {"member": "C as an interstitial", "note": "r²SCAN gives CoSi moments here that are probably that functional's error, and which have moved its values at such interfaces by up to about 30%. So the other methods are the better guide. In r²SCAN, at the interface, the final single point has forces of up to 0.29 eV/Å, so the form may lie somewhat lower. In r²SCAN, at the interface, the cell without the guest is magnetic, which may be an artefact. In PBEsol and RPBE, at the interface, there's no value. Another form or spin state lies over 0.05 eV below r²SCAN's lowest there, in those methods. Relaxed again without the guest, the host of the form on the CoSi ends in another form, 0.25 eV below the clean parted cell in r²SCAN. The guest's energies there count from that host. If it takes that form only once the guest has gone, they're too high by as much. In r²SCAN, PBEsol and RPBE, on the faces, the cell without the guest is magnetic, and the guest can change its moments. The clean CoSi parts more easily within itself, so this isn't where the joint would break, and its own atoms may also gain by staying on the other face. So its faces are metastable, and the value of a guest that disturbs them is unsure by up to about 1.7 eV. The bare oxygen-rich face is far more reactive than a real one, and the lowest way of pairing its oxygens wasn't searched for.", "r²SCAN": -0.08}, {"member": "N as an interstitial", "note": "r²SCAN gives CoSi moments here that are probably that functional's error, and which have moved its values at such interfaces by up to about 30%. So the other methods are the better guide. A form that counts at the interface moves three or more of the host's atoms by over 0.6 Å in this narrow cell, so its energy may depend on the coverage. In r²SCAN, at the interface, the cell without the guest is magnetic, which may be an artefact. In PBEsol and RPBE, at the interface, there's no value. Another form or spin state lies over 0.05 eV below r²SCAN's lowest there, in those methods. Relaxed again without the guest, the host of the form on the CoSi ends in another form, 0.70 eV below the clean parted cell in r²SCAN. The guest's energies there count from that host. If it takes that form only once the guest has gone, they're too high by as much. In r²SCAN, PBEsol and RPBE, on the faces, the cell without the guest is magnetic, and the guest can change its moments. The clean CoSi parts more easily within itself, so this isn't where the joint would break, and its own atoms may also gain by staying on the other face. So its faces are metastable, and the value of a guest that disturbs them is unsure by up to about 1.7 eV. The bare oxygen-rich face is far more reactive than a real one, and the lowest way of pairing its oxygens wasn't searched for.", "r²SCAN": 0.13}, {"member": "O as an interstitial", "note": "r²SCAN gives CoSi moments here that are probably that functional's error, and which have moved its values at such interfaces by up to about 30%. So the other methods are the better guide. In r²SCAN, in the perfect crystal, the final single point has forces of up to 0.46 eV/Å, so the form may lie somewhat lower. In r²SCAN and PBEsol, at the interface, the cell without the guest is magnetic, which may be an artefact. In RPBE, at the interface, there's no value. Another form or spin state lies over 0.05 eV below r²SCAN's lowest there, in that method. In r²SCAN, PBEsol and RPBE, on the faces, the cell without the guest is magnetic, and the guest can change its moments. The clean CoSi parts more easily within itself, so this isn't where the joint would break, and its own atoms may also gain by staying on the other face. So its faces are metastable, and the value of a guest that disturbs them is unsure by up to about 1.7 eV. The bare oxygen-rich face is far more reactive than a real one, and the lowest way of pairing its oxygens wasn't searched for.", "r²SCAN": 0.01, "PBEsol": -0.14}, {"member": "F as an interstitial", "note": "r²SCAN gives CoSi moments here that are probably that functional's error, and which have moved its values at such interfaces by up to about 30%. So the other methods are the better guide. In r²SCAN, in the perfect crystal, the final single point has forces of up to 0.46 eV/Å, so the form may lie somewhat lower. In r²SCAN, PBEsol and RPBE, at the interface, the cell without the guest is magnetic, which may be an artefact. In r²SCAN, PBEsol and RPBE, on the faces, the cell without the guest is magnetic, and the guest can change its moments. The clean CoSi parts more easily within itself, so this isn't where the joint would break, and its own atoms may also gain by staying on the other face. So its faces are metastable, and the value of a guest that disturbs them is unsure by up to about 1.7 eV. The bare oxygen-rich face is far more reactive than a real one, and the lowest way of pairing its oxygens wasn't searched for.", "r²SCAN": -1.0, "PBEsol": -1.25, "RPBE": -1.32}], "agreement": {"margin": 0.05, "all methods": {"on_each_member's_sign": {"agree": 1, "disagree": 1, "too_close_to_tell": 1}, "on_each_pair's_order": {"agree": 2, "disagree": 1}}, "PBEsol against r²SCAN": {"on_each_member's_sign": {"agree": 1, "disagree": 1, "too_close_to_tell": 1}, "on_each_pair's_order": {"agree": 2, "disagree": 1}, "mean_difference": 0.0467, "mean_absolute_difference_as_percent_of_the_mean_size": 83.2, "mean_absolute_difference_in_changes_between_members_as_percent_of_their_mean_size": 78.2}, "RPBE against r²SCAN": {"on_each_member's_sign": {"agree": 1, "disagree": 1}, "on_each_pair's_order": {"agree": 1, "disagree": 0}, "mean_difference": -0.035, "mean_absolute_difference_as_percent_of_the_mean_size": 50.9, "mean_absolute_difference_in_changes_between_members_as_percent_of_their_mean_size": 64.8}}}]}